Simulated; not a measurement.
{"formula": "InVO4", "space_group": "C2/m", "property": "large polarons", "method": {"name": "r²SCAN, by Fröhlich's model and Feynman's solution of it, from the band masses, the Born charges and the vibrations at Γ", "program": "dft", "known_error": "In our tests on six simple semiconductors and halides, the electrons' coupling lay within 20% of the value that follows from measurements in five (listed by Devreese, arXiv:cond-mat/0004497) and was half of it in CuCl (whose measured phonon we took from memory), and holes, edges of d or f bands and compounds of Pb, Bi or Po weren't tested."}, "notes": ["Spin–orbit coupling is left out. Where an edge is made of the levels of In, other than s levels, it can change that carrier's mass severalfold, and the other values change with the mass.", "Masses are in electron masses, at the polar phonons' energy from each band edge, and α is the Fröhlich coupling. The model leaves out short-range forces, which can trap a carrier whatever its α.", "Here k is in the reciprocal vectors of the cell that is given.", "The remaining notes are on the crystal's structure and ground state.", "A crystal with this formula and space group has been made, but this one began from another, predicted structure, and needn't have the same arrangement of atoms.", "In our tests on thirteen oxides of pentavalent V, the gap in r²SCAN was from 13% narrower than the measured one to 30% wider, and more often wider."], "caution": "Some of these results are doubtful; see the notes after them.", "structure": {"cell": {"a": 12.863, "b": 3.71, "c": 6.873, "beta": 106.64}, "sites": [["In", "4i", 0.1948, 0, 0.2923], ["V", "4i", 0.0944, 0, 0.7224], ["O", "4i", 0.0439, 0, 0.3523], ["O", "4i", 0.1299, 0, -0.0266], ["O", "4i", 0.2397, 0, 0.6473], ["O", "4i", 0.3824, 0, 0.3101]], "relaxed_in": "r²SCAN", "starting_structure": "a guess, made by putting other elements into a known structure and scaling its cell"}, "values": {"electron_frohlich_coupling": null, "electron_polaron_binding_meV": null, "electron_polaron_mass_m_e": null, "hole_frohlich_coupling": null, "hole_polaron_binding_meV": null, "hole_polaron_mass_m_e": null, "mean_longitudinal_polar_phonon_meV": null}, "ground_state": {"method": "r²SCAN", "program": "dft", "energy_above_hull_meV_per_atom": 112, "magnetic_order": "none"}, "notes_on_the_results": {"notes": ["A vibration at Γ is imaginary, at 261i cm⁻¹, so the crystal would distort. That vibration's kinetic energy is 65% V and 33% O.", "ε∞ is 5.11. What follows is for the undistorted crystal, and leaves out any vibration that stays imaginary with the long wave's own field. By the others, 1/ε∞ − 1/ε₀, as a mean over directions, is 0.257, which is over 1/ε∞, as it can be only in an unstable crystal. The longitudinal polar modes that screen most lie between 6 and 119 meV. One mean stands for them only roughly. Of all this, only ε∞ counts as a value.", "Electrons, at a point near k = (0.01, 0.26, −0.05): the conductivity mass is 1.4, and α uses ⟨√m⟩² = 2.3. Summed over the polar modes, α is 7.41, and with a mean phonon of 39 meV the length √(ħ/2mω) is 6.5 Å. The polaron is bound by 337 meV, and its mass is 660. With the band's anisotropy, the coupling is taken to add to the polaron's mass as α = 13.44 would in a round band. By direction and band, the masses run from about 0.56 to 11 or more, so one mass stands for them only roughly. The polaron's binding and mass are unsure, since so strongly coupled a carrier may well trap itself and hop, which a large polaron's model doesn't describe. None of these numbers for the electrons counts as a value, since the crystal would distort, and since in r²SCAN another valley at a point near k = (0.94, 0.28, −0.41), or a flat stretch of the band, lies within 0.05 eV of their edge, and the model leaves that out.", "Holes, at a point near k = (0, 0.53, 0): the conductivity mass is 2.7, and α uses ⟨√m⟩² = 3.2. Summed over the polar modes, α is 9.58, and with a mean phonon of 36 meV the length √(ħ/2mω) is 5.7 Å. The polaron is bound by 458 meV, and its mass is 1100. With the band's anisotropy, the coupling is taken to add to the polaron's mass as α = 13.00 would in a round band. By direction and band, the masses run from about 1.5 to 9.4 or more, so one mass stands for them only roughly. The polaron's binding and mass are unsure, since so strongly coupled a carrier may well trap itself and hop, which a large polaron's model doesn't describe. None of these numbers for the holes counts as a value, since the crystal would distort.", "The remaining notes are on the crystal's structure and ground state.", "The crystal lies 112 meV per atom above another structure of this formula, a measured one (COD 2106117) in space group Cmcm."]}, "run_times": {"this_property": ["r²SCAN DFPT Γ-point phonons, permittivity and Born charges with their ground state (12 atoms, 108 k-points, further k-points of its own for the field's response): 34 s on 16 vCPUs (Intel Xeon).", "r²SCAN single point with band energies, 2 runs (12 atoms, 72 k-points): 7 s (bands at 197 k-points) and 12 s (bands at 393 k-points) on 16 vCPUs (Intel Xeon).", "r²SCAN single point with band energies, 5 runs (12 atoms, 72 k-points): from 8 s (bands at 1 k-point) to 18 s (bands at 45 k-points) on 4 vCPUs (Intel Xeon), summing to 57 s.", "Together these used 18 vCPU-minutes."]}}